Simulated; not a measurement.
{"formula": "Nb5AlSb2", "space_group": "I4/mcm", "property": "vacancy", "of": {"defect": "Al vacancy", "charge": 0}, "method": {"name": "r²SCAN supercell, relaxed in a fixed cell", "program": "dft", "known_error": "In 25 pure metals the vacancy's energy was 0.3 eV from the measured one on average and up to 1.1 eV off; no alloy or metallic compound was checked, and of magnetic compounds only two oxides, whose O vacancies were 0.3 and 0.9 eV too high."}, "notes": ["It is in a supercell of 48 atoms that repeats every 10.6 Å.", "In the compound the chemical potential of Al is at most its element's, and wherever it is lower, the vacancy costs less by as much.", "The values leave out spin–orbit coupling."], "structure": {"cell": {"a": 10.597, "c": 5.237}, "sites": [["Nb", "4b", 0, 0.5, 0.25], ["Nb", "16k", 0.0726, 0.2203, 0], ["Al", "4a", 0, 0, 0.25], ["Sb", "8h", 0.1683, 0.6683, 0]], "relaxed_in": "r²SCAN", "starting_structure": "a guess, made by putting other elements into another crystal's structure, and relaxing or resizing it with learned potentials"}, "values": {"formation_energy_with_its_atom_put_in_its_element_eV": 3.57, "the_same_with_no_atom_moved_eV": 3.68, "element_as": "fcc Al (space group Fm-3m)", "change_of_net_moment_muB": 0.0}, "ground_state": {"method": "r²SCAN", "program": "dft", "energy_above_hull_meV_per_atom": 15, "magnetic_order": "none"}, "notes_on_the_results": {"notes": ["Relaxing moves the nearest atoms: 2 Al by 0.06 Å inwards; 8 Nb by 0.05 Å inwards.", "A learned potential (PET-OMat) gave DFT its first guess, and found no other low minimum by pushing the atoms around this vacancy."]}, "run_times": {"this_property": ["The learned potential PET-OMat, relaxations of a supercell with a vacancy (47 atoms, 1 defect position): 23 s on 16 vCPUs (AMD EPYC).", "r²SCAN relaxation in a fixed cell, 2 runs (16 k-points): 21 s (48 atoms, 5 steps) and 26 s (47 atoms, 6 steps) on 16 vCPUs (AMD EPYC).", "r²SCAN single point, 4 runs: from 23 s (47 atoms, 16 k-points, spin-polarised) to 78 s (47 atoms, 200 k-points) on 16 vCPUs, summing to 2.8 min.", "r²SCAN single point, 2 runs: 13 s (16 atoms, 48 k-points) and 33 s (47 atoms, 16 k-points) on 4 vCPUs.", "Together these used 67 vCPU-minutes.", "Its runs, timed or not, include those on the perfect crystal, but not any shared ones behind its element's energy."]}}